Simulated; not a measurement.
{"formula": "K2PtCl4", "space_group": "P4/mmm", "property": "barrier to an ion's migration", "of": {"ion": "K", "charge": 1, "mechanism": "interstitial", "path": "the easiest"}, "method": {"name": "r²SCAN+rVV10 in a supercell, on paths from nudged elastic bands in the learned potential PET-MAD", "program": "The DFT code, with UPET 0.3.1 and ASE 3.30 for the paths", "known_error": "For insulators' own interstitials we have compared only four barriers with measurements, and plain r²SCAN was 0.2 to 0.4 eV too low for F in three fluorites, and 0.06 for Ag in AgBr."}, "notes": ["The barrier is the least energy, above the lowest form of one isolated interstitial, at which the hops that were found join into an endless path. The energy to make the interstitial, its binding to other defects, and zero-point motion are left out.", "The supercell has 56 atoms and repeats every 12.7 Å, with the crystal's lattice held. The interstitial is made by adding K⁺, against a uniform background charge, so no polaron goes with it.", "The potential's own figures, the hops' lengths, the neighbours at the saddle and the size corrections come from structures that the learned potential PET-MAD relaxed and DFT didn't. The potential was trained on r²SCAN, and has no notion of charge.", "Each energy has its own size correction, for the strain between the defect and its periodic copies, which the potential finds in a cell of 224 atoms.", "The search follows a limited number of forms and hops, and can miss a lower path.", "Fixed settings of the search for hops, unless a run says otherwise: BFGS relaxes the defect's forms to 0.015 eV/Å or for 150 steps, whichever comes first. Each hop is first relaxed halfway along, in up to 5 of the roomiest ways past the atoms in between. Only hops that may bear on a barrier, and a few more, get a band, by one of those ways. Another way gets one only if its middle lies below that band's top, so a lower way can be missed. A band starts with 5 to 9 images between its ends, and has springs of 1 eV/Å² and the improved tangent. FIRE moves it to 0.3 eV/Å or for 25 steps, and then, with its top image climbing and looser limits for the others, to 0.04 eV/Å or for 80 steps. A band that passes a resting place is split there. A top image that hasn't settled is then moved on its own, by BFGS. A hop is given up if its ends relax to other places, if over 0.12 eV/Å is left on its top image, or if an atom jumps over 2.2 Å between images. In a larger cell BFGS relaxes each form and saddle to 0.01 eV/Å or for 110 steps, with a saddle kept from moving along its unstable mode, or along its band if none is found. It counts as lost there if its fastest atom's distance to one of its 4 nearest neighbours changes by over 0.3 Å. Any band still running 120 minutes into the search is stopped, and so is any relaxation at 180 minutes.", "Fixed settings of the denser bands in PET-MAD: up to 12 hops that still have no saddle, and may decide the easiest path or the barrier that was asked for, get such bands from two starts, and keep the lower. Those have 7 to 35 images between their ends, whatever number the run has set, and springs of 5 eV/Å². FIRE moves them whole for up to 250 steps, and only then do their top images climb, by BFGS. They are given up 220 minutes into the search, and in this potential the search's other two limits on time are 180 minutes longer than usual.", "Fixed settings of DFT's correction of a hop: it takes up to 10 quasi-Newton steps, which start from the potential's force constants and move no atom over 0.2 Å. They end once the next is predicted to change the energy by under 0.02 eV, or 0.06 after the last that is allowed, and that change is added. A saddle whose first forces reach 0.15 eV/Å (rms) is also tested by a step off it, if any step is left.", "The values leave out spin–orbit coupling.", "The remaining notes are on the crystal's structure and ground state.", "In our tests on compounds of Rh, Ir, Pd, Pt or Au with oxygen or a halogen, the gap in r²SCAN+rVV10 was typically 30 to 50% narrower than HSE06's, which may itself be too wide.", "With spin–orbit coupling a gap in r²SCAN+rVV10 is usually too narrow, so it needn't be nearer the real one than the gap without."], "caution": "Some of these results are doubtful; see the notes after them.", "values": {"barrier_eV": 0.51, "path_crosses_the_crystal": "in the ab plane", "hops_calculated_in_DFT": [{"between": "two like interstitial sites", "atoms_move_in_step": false, "atoms_move_by_Å": [3.48, 3.47], "saddle_above_the_lowest_form_eV": 0.51}], "neighbours_of_the_ion_that_moves_farthest": {"at_the_limiting_saddle": "4 Cl at 2.95 Å and 4 K at 3.93 to 4.52 Å", "nearest_other_atom_there": "Cl at 4.16 Å", "nearest_Cl_there_had_they_not_moved": "2.78 Å"}, "size_correction_in_the_barrier_eV": -0.03, "by_the_learned_potential_alone": {"barrier_eV": 0.54, "energies_along_the_limiting_hop_without_size_correction_eV": [0.0, 0.18, 0.47, 0.56, 0.49, 0.43, 0.49, 0.56, 0.47, 0.19, 0.0], "limiting_hop_bows_by_Å": 0.0}}, "structure": {"cell": {"a": 6.958, "c": 4.045}, "sites": [["K", "2e", 0, 0.5, 0.5], ["Pt", "1a", 0, 0, 0], ["Cl", "4j", 0.2351, 0.2351, 0]], "relaxed_in": "r²SCAN+rVV10", "starting_structure": "a measured one from the Crystallography Open Database"}, "ground_state": {"method": "r²SCAN+rVV10", "program": "dft", "energy_above_hull_meV_per_atom": 16, "magnetic_order": "none"}, "notes_on_the_results": {"notes": ["As the potential relaxes it, without DFT, the interstitial is at (0.50, 0.50, 0.50), with 8 Cl at 3.23 Å and 4 K at 3.75 Å.", "For the interstitial and the saddle, DFT's energy is that of a structure which the potential relaxed and DFT didn't, since DFT's forces on it were already small.", "In the potential, and before any correction for the cell's size, the limiting hop has a resting place on the way, 0.14 eV below the saddle.", "On the potential's interstitial and saddle, r²SCAN+rVV10 found forces of 0.06 eV/Å (rms), for which the change from relaxing, under 0.02 eV, was only estimated.", "Of 2 candidate hops, the potential has a finished band for each. With no correction for the cell's size, it has the limiting hop's top at 0.56 eV. The lowest hop that this calculation left to the potential is one of 4.04 Å along c, with its top at 0.87 eV.", "Joining hops into one network in all three directions takes 0.77 eV, by a calculation that rests partly on structures which only the potential relaxed.", "To the potential this lattice is squeezed, with a mean pressure of 0.5 GPa, which can shift its own values.", "In the supercell the potential has 0.56 eV for the saddle that limits its own easiest path, and on the same structures, with no atom moved, a second potential, PET-OMat, has 0.46 eV."]}, "run_times": {"this_property": ["The learned potential PET-MAD, relaxations and nudged elastic bands for an interstitial's hops, then single points of the smaller cell in PET-OMat (57 atoms, at least 2 paths, minima and saddles relaxed again with 225 atoms): 1.8 min on 16 vCPUs (AMD EPYC).", "The learned potential PET-MAD, finite-difference Hessian to precondition DFT's steps, 2 runs (57 atoms): 38 to 57 s each on 4 vCPUs (AMD EPYC).", "r²SCAN+rVV10 single point, 2 runs (57 atoms, 1 k-point, charged cell): 32 to 33 s each on 4 vCPUs (AMD EPYC).", "Together these used 39 vCPU-minutes."]}}